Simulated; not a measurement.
{"formula": "CaNiP2O7", "space_group": "P-1", "property": "dielectric response", "method": {"name": "r²SCAN+U (U = 2.4 eV on Ni) finite displacements for the vibrations and the Born charges, by forces and Berry phases, and HSE06 perturbation theory for the electronic permittivity, at 0 K, in its magnetic order", "program": "dft", "known_error": "In our tests of this method on magnetic insulators in which HSE06 gave a value, most of them with a U, the electronic permittivity was typically 5% from the measured one (12 crystals, whose mean errors reached 10%), and the static one typically 7% (15, many measured at room temperature, whose mean errors reached 21%)."}, "notes": ["Perturbation theory here doesn't take r²SCAN with spin, so the electronic permittivity is HSE06's, on the same structure.", "The indices and the reflectance, at normal incidence, hold well below the gap and above the vibrations, and the polarisability is by Clausius and Mossotti's relation. A single permittivity is a mean over directions, and the single index and the reflectance follow from the mean electronic permittivity. The principal indices are listed lowest first, and the birefringence is their spread.", "Tensors have x along a and y in the plane of a and b, and a Born tensor is that of the atom at its site's listed position, with a row for each direction of the field. An element's sites are numbered in the structure's order.", "The listed frequencies are harmonic, at Γ and transverse, with each degenerate set given once. Stability away from Γ wasn't calculated.", "The remaining notes are on the crystal's structure and ground state.", "In our tests on oxides of divalent Mn or Ni, the gap in r²SCAN with a U was mostly too narrow, by up to 1.8 eV.", "r²SCAN+U can choose the wrong magnetic order, or give one to a crystal that really has none."], "values": {"static_permittivity": 8.26, "electronic_permittivity": 2.87, "ionic_permittivity": 5.38, "refractive_index": 1.69, "principal_refractive_indices": [1.684, 1.693, 1.707], "birefringence": 0.024, "reflectance_below_the_gap": 0.066, "electronic_polarisability_Å3_per_formula_unit": 11.4, "static_permittivity_tensor": [[8.59, 0.44, 1.8], [0.44, 7.16, 0.18], [1.8, 0.18, 9.02]], "electronic_permittivity_tensor": [[2.87, 0.01, -0.01], [0.01, 2.91, -0.01], [-0.01, -0.01, 2.84]], "born_charges_e": [{"site": "Ca", "mean": 2.52, "tensor": [[2.5, -0.01, -0.19], [0, 2.64, 0.05], [-0.06, 0.07, 2.42]]}, {"site": "Ni", "mean": 2.28, "tensor": [[2.29, 0.07, 0.09], [-0.02, 2.36, 0], [0.01, 0, 2.21]]}, {"site": "P1", "mean": 3.6, "tensor": [[3.75, 0.05, -0.1], [-0.18, 3.5, 0.23], [-0.02, -0.33, 3.55]]}, {"site": "P2", "mean": 3.58, "tensor": [[3.52, -0.14, 0.02], [0.32, 3.62, -0.35], [-0.04, 0.16, 3.6]]}, {"site": "O1", "mean": -1.71, "tensor": [[-2.32, -0.49, -0.07], [-0.32, -1.68, -0.04], [-0.08, 0.04, -1.14]]}, {"site": "O2", "mean": -1.71, "tensor": [[-1.36, 0.17, 0.25], [0.15, -2.25, -0.42], [0.19, -0.38, -1.53]]}, {"site": "O3", "mean": -1.82, "tensor": [[-1.6, 0.13, 0.93], [0.15, -1.17, -0.11], [0.93, -0.07, -2.67]]}, {"site": "O4", "mean": -1.66, "tensor": [[-1.51, -0.3, -0.17], [-0.52, -2.28, -0.27], [-0.3, -0.4, -1.2]]}, {"site": "O5", "mean": -1.74, "tensor": [[-2.06, 0.32, -0.29], [0.28, -1.39, 0.26], [-0.31, 0.36, -1.76]]}, {"site": "O6", "mean": -1.68, "tensor": [[-1.18, -0.11, -0.05], [-0.09, -2.16, 0.53], [-0.05, 0.52, -1.71]]}, {"site": "O7", "mean": -1.67, "tensor": [[-2.03, 0.31, -0.41], [0.23, -1.19, 0.14], [-0.26, 0.03, -1.78]]}], "infrared_active_frequencies_cm-1": [117, 129, 165, 187, 207, 207, 226, 247, 257, 269, 271, 323, 361, 371, 416, 441, 490, 536, 543, 545, 558, 608, 737, 936, 995, 1042, 1057, 1104, 1134, 1176], "permittivity_that_each_adds": [0.96, 0.85, 0.13, 0.18, 0.24, 0.12, 0.42, 0.42, 0.38, 0.08, 0.1, 0.24, 0.02, 0.02, 0.05, 0.02, 0.06, 0.23, 0.1, 0.07, 0.06, 0.02, 0.03, 0.1, 0.09, 0.08, 0.09, 0.09, 0.1, 0.04], "other_optical_frequencies_cm-1": [85, 109, 127, 138, 160, 174, 187, 192, 209, 222, 250, 258, 261, 281, 331, 355, 386, 408, 426, 485, 521, 544, 563, 583, 616, 757, 938, 1031, 1039, 1059, 1083, 1132, 1193], "highest_polar_longitudinal_frequency_cm-1": 1247}, "structure": {"cell": {"a": 6.4, "b": 6.512, "c": 6.576, "alpha": 66.28, "beta": 87.6, "gamma": 82.68}, "sites": [["Ca", "2i", 0.1358, 0.2341, 0.3149], ["Ni", "2i", 0.3532, 0.4003, 0.7215], ["P", "2i", 0.1412, 0.7316, 0.2483], ["P", "2i", 0.3738, 0.8605, 0.8286], ["O", "2i", 0.0303, 0.3923, 0.7901], ["O", "2i", 0.0644, 0.8833, 0.3636], ["O", "2i", 0.2228, 0.8953, 0.0176], ["O", "2i", 0.2715, 0.7056, 0.7535], ["O", "2i", 0.3277, 0.5511, 0.3658], ["O", "2i", 0.3776, 0.1012, 0.656], ["O", "2i", 0.4113, 0.246, 0.0609]], "relaxed_in": "r²SCAN+U (U = 2.4 eV on Ni)", "starting_structure": "a measured one from the Crystallography Open Database"}, "ground_state": {"method": "r²SCAN+U", "program": "dft", "energy_above_hull_meV_per_atom": 5, "magnetic_order": "antiferromagnetic"}, "notes_on_the_results": {"notes": ["Of the 5.38 that the ions add to the mean permittivity, 0.96 comes from the vibration at 117 cm⁻¹ (kinetic energy 54% Ca and 30% O) and 0.85 from that at 129 cm⁻¹ (63% Ca, 19% O and 11% Ni). The polar vibrations' mean frequency, weighted by what each adds and taken over inverse squares, is 179 cm⁻¹.", "The lowest optical vibration's kinetic energy is 73% Ca and 23% O, and the highest one's 60% O and 40% P.", "The structure's symmetry forbids piezoelectricity.", "For comparison, the crystal was relaxed again and calculated wholly in PBEsol, with a U of 6.2 eV on Ni. Its volume there is 0.1% larger. That gives a mean electronic permittivity of 3.15 and a static one of 8.74, with the lowest vibration at 86 cm⁻¹. That relaxation, and any run in PBEsol with phonons or Berry phases, count in this record's times, but not in its values."]}, "run_times": {"this_property": ["r²SCAN+U finite-difference Γ-point phonons with their ground state (44 atoms, 24 k-points, spin-polarised): 2.6 h on 16 vCPUs (AMD EPYC).", "r²SCAN+U single point with Berry-phase polarisation, 67 runs (44 atoms, 36 k-points, spin-polarised): 2.8 to 9.6 min each on 16 vCPUs, summing to 5.3 h.", "HSE06 single point (44 atoms, 8 k-points, spin-polarised): 52 s on 16 vCPUs (AMD EPYC).", "HSE06 DFPT permittivity and Born charges with their ground state (44 atoms, 8 k-points, spin-polarised): 31 min on 32 vCPUs (AMD EPYC).", "PBEsol+U single point, 2 runs (44 atoms, spin-polarised): 14 s (24 k-points) and 34 s (96 k-points) on 16 vCPUs (AMD EPYC).", "PBEsol+U relaxation (44 atoms, 24 k-points, spin-polarised, 8 steps): 35 s on 16 vCPUs (AMD EPYC).", "PBEsol+U single point with band energies, 2 runs (44 atoms, 96 k-points, spin-polarised): 75 s (bands at 68 k-points) and 3.4 min (bands at 91 k-points) on 16 vCPUs.", "PBEsol+U DFPT Γ-point phonons, permittivity and Born charges with their ground state (44 atoms, 24 k-points, spin-polarised): 2.3 h on 16 vCPUs (AMD EPYC).", "Together these used 181 vCPU-hours."]}}